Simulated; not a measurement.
{"formula": "PbCuAsS3", "space_group": "Pmn2_1", "property": "the electronic and static permittivities, Born charges and optical vibrations at Γ", "method": {"name": "the dielectric response, starting from the crystal as relaxed in PBEsol", "program": "our DFT code", "run_in": "PBEsol", "as_run": ["Our DFT code calculated the response to a field and the vibrations at Γ by perturbation theory in PBEsol, for the relaxed crystal."], "by_quantity": ["birefringence: PBEsol, of the electrons alone, at long wavelengths; in size", "refractive index: PBEsol, of the electrons alone, at long wavelengths"], "in_general": "Perturbation theory gives the electronic permittivity and, except in most magnets, the Born charges. Where it can't take the ground state's functional, another stands in. Harmonic vibrations give the ions' part. Against measurements, r²SCAN's electronic permittivity was typically 5% off (HSE06's 2%), at worst 31% high or 66% low, and the top frequency 3%. Across 120 crystals, r²SCAN's static permittivity was typically 4% off below 20, and 21% above. Our DFT code gives the electrons' response and force constants. A repeat uses VASP. Our own scripts take slopes where runs give only forces or Berry phases, impose symmetry and sum rules, find the modes, and apply Gonze and Lee's formulas."}, "notes": ["Our DFT code calculated the response to a field and the vibrations at Γ by perturbation theory in PBEsol, for the relaxed crystal."], "caution": "Some of these results are doubtful; see the notes after them.", "structure": {"cell": {"a": 7.582, "b": 7.967, "c": 8.699}, "sites": [["Pb", "2a", 0, 0.0596, 0], ["Pb", "2a", 0, 0.4192, 0.3053], ["Cu", "4b", 0.2406, 0.2217, 0.7375], ["As", "2a", 0, 0.003, 0.4694], ["As", "2a", 0, 0.5652, 0.8844], ["S", "2a", 0, 0.254, 0.5923], ["S", "2a", 0, 0.7212, 0.1079], ["S", "4b", 0.2257, 0.0587, 0.3021], ["S", "4b", 0.2299, 0.3922, 0.9498]], "relaxed_in": "PBEsol", "starting_structure": "a measured one from the Crystallography Open Database"}, "values": {"electronic_permittivity": 10.66, "static_permittivity": 23.1, "refractive_index": 3.265, "birefringence": 0.146, "lowest_optical_vibration_at_Γ_in_cm⁻¹": 38, "highest_vibration_at_Γ_without_the_longitudinal_shift_in_cm⁻¹": 362, "highest_vibration_at_Γ_with_the_longitudinal_shift_in_cm⁻¹": 363}, "notes_on_the_results": {"notes": ["Electronic permittivity ε∞, with the ions held: 10.48 along a, 11.23 along b and 10.27 along c, with a mean of 10.66. Well below the gap and above the vibrations, the mean gives a refractive index of 3.265, and the birefringence is 0.146. In PBEsol, whose gaps are usually too narrow, the least direct gap is only 0.73 eV, and spin–orbit coupling is left out, so the index and the figures that follow from it may be far off.", "Born charges in e, as means over directions, with their range over an element's sites: Pb +3.69 to +4.26, Cu +0.31, As +1.84 to +2.08, S −2.38 to −1.55.", "Static permittivity, with the ions free and the cell held: 24.4 along a, 24.5 along b and 20.3 along c, with a mean of 23.1. Of the 12.4 that the ions add to the mean, 2.96 comes from the vibration at 122 cm⁻¹ (kinetic energy 89% S), 1.26 from that at 61 cm⁻¹ (51% Pb, 19% As, 18% Cu and 12% S) and 1.02 from that at 72 cm⁻¹ (45% As, 26% S and 19% Pb). The lowest vibration that adds 0.1 or more is at 41 cm⁻¹ (72% Pb and 10% As), and adds 0.12. The polar vibrations' mean frequency, weighted by what each adds and taken over inverse squares, is 77 cm⁻¹.", "Optical vibrations at Γ, without the longitudinal shift, run from 38 to 362 cm⁻¹, and number 69. The lowest one's kinetic energy is 79% Pb and 12% As, and the highest one's 75% S and 25% As. With the field that a long polar wave brings, the highest frequency in any direction is 363 cm⁻¹."], "on_the_method": {"caveats": ["In PBEsol, whose gaps are usually too narrow, the least direct gap is only 0.73 eV, and spin–orbit coupling is left out, so the index and the figures that follow from it may be far off."]}}, "run_times": {"this_calculation": ["Our DFT code, PBEsol DFPT Γ-point phonons, permittivity and Born charges with their ground state (24 atoms, 96 k-points, 384-point k-mesh for the field's response in a reduced basis): 46 min on 16 vCPUs (AMD EPYC)."]}}